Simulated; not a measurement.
{"formula": "NiSe5", "space_group": "Cmmm", "property": "altermagnetism and spin splitting", "method": {"name": "r²SCAN+rVV10", "program": "dft", "known_error": "Its classing of a given order agreed with a second analysis for all 137 antiferromagnets in our tests, so it is as sure as the calculated order and structure."}, "notes": ["The remaining notes are on the crystal's structure and ground state.", "Without a U, r²SCAN+rVV10 can turn an insulating sulfide or selenide with moments into a metal, as r²SCAN did GaV₄S₈ in our tests, though most such metals had no gap in HSE06 either.", "r²SCAN+rVV10 can give a metal moments that are too large, or that the real one lacks, and can choose the wrong order."], "structure": {"cell": {"a": 3.593, "b": 13.299, "c": 5.349}, "sites": [["Ni", "2a", 0, 0, 0], ["Se", "2d", 0, 0, 0.5], ["Se", "4i", 0, 0.3785, 0], ["Se", "4j", 0, 0.3567, 0.5]], "relaxed_in": "r²SCAN+rVV10", "starting_structure": "a calculated one from the Alexandria database"}, "values": {"is_altermagnet": false, "largest_spin_moment_within_a_sphere_μB": 0.69}, "ground_state": {"method": "r²SCAN+rVV10", "program": "dft", "energy_above_hull_meV_per_atom": 111, "magnetic_order": "antiferromagnetic"}, "notes_on_the_results": {"notes": ["In the calculated order, spins are parallel out to 3.59 Å, and opposed in all of the Ni–Ni pairs at 5.35 Å and in all at 6.44 Å. The real crystal's pattern can be another.", "It isn't an altermagnet, since a translation takes one spin's atoms to the other's, which makes the two spins' bands the same at every k-point. None of the orders that were searched is one."]}}